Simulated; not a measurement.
{"series": "Core levels of the products of the adsorption of the hydrogen halides on bare Mo(110)", "what_changes": "the halogen", "about": "These values are gathered from the members' own records, and the series may have further members that aren't given here. A pair of members is compared in the methods that have both. The methods disagree on it if two put it in opposite orders, each by more than any stated margin, and it's otherwise too close to tell if one is within that margin. Signs are counted likewise. A percentage is null where the mean size is within the margin. Agreement between methods doesn't show that they're right.", "quantities": [{"quantity": "shift of the named atom's line from the free molecule's, in eV", "methods_and_checks": ["Plane-wave PAW DFT in VASP 6.6.1, as the difference of total energies with and without a core hole, corrected on a surface for the hole's periodic images. Each functional takes the same structure, which r²SCAN+rVV10 in our DFT code relaxed, mostly from a learned potential's proposal. Each element's binding energies are tied to one measured line, so the functionals' agreement on their size shows little, and it's their changes between members that test them. The runs have a frozen core, and on our test molecules r²SCAN's 2p shifts of Al, Si, P and S were on average 6 to 7% larger than all-electron PySCF's, by up to 0.6 eV, and some metals' were off by as large a share or more. A small shift whose initial- and final-state parts nearly cancel can be off by a larger one. A member with unlike atoms of an element gives the sort that its note names. Unless the quantity names an element, that atom can be of another element from one member to the next, as the one that binds comes first. Outside metals each face has its own zero, its vacuum level, so a change of binding energy between faces includes that of their potentials, and spectra wouldn't show it as it stands. Members can differ in their site and coverage, and their own records have the known errors."], "members": [{"member": "HF", "note": "1s of F, bonded to 3 Mo of the surface; counted from free HF's F bonded to H; its sort is unchecked against measurements", "r²SCAN": -5.04, "RPBE": -5.28, "PBEsol": -4.86}, {"member": "HCl", "note": "2p3/2 of Cl, bonded to 3 Mo of the surface; counted from free HCl's Cl bonded to H", "r²SCAN": -3.38, "RPBE": -3.53, "PBEsol": -3.2}, {"member": "HBr", "note": "3d5/2 of Br, bonded to 3 Mo of the surface; counted from free HBr's Br bonded to H", "r²SCAN": -3.03, "RPBE": -3.15, "PBEsol": -2.87}, {"member": "HI", "note": "3d5/2 of I, bonded to 3 Mo of the surface; counted from free HI's I bonded to H; its sort is unchecked against measurements", "r²SCAN": -2.75, "RPBE": -2.9, "PBEsol": -2.62}], "agreement": {"margin": 0.1, "all methods": {"on_each_member's_sign": {"agree": 4, "disagree": 0}, "on_each_pair's_order": {"agree": 6, "disagree": 0}}, "RPBE against r²SCAN": {"on_each_member's_sign": {"agree": 4, "disagree": 0}, "on_each_pair's_order": {"agree": 6, "disagree": 0}, "mean_difference": -0.165, "mean_absolute_difference_as_percent_of_the_mean_size": 4.6, "mean_absolute_difference_in_changes_between_members_as_percent_of_their_mean_size": 5.0}, "PBEsol against r²SCAN": {"on_each_member's_sign": {"agree": 4, "disagree": 0}, "on_each_pair's_order": {"agree": 6, "disagree": 0}, "mean_difference": 0.162, "mean_absolute_difference_as_percent_of_the_mean_size": 4.6, "mean_absolute_difference_in_changes_between_members_as_percent_of_their_mean_size": 2.4}}}, {"quantity": "shift from the substrate's own line, of a surface atom that the species has changed, in eV", "methods_and_checks": ["Plane-wave PAW DFT in VASP 6.6.1, as the difference of total energies with and without a core hole, corrected on a surface for the hole's periodic images. Each functional takes the same structure, which r²SCAN+rVV10 in our DFT code relaxed, mostly from a learned potential's proposal. Each element's binding energies are tied to one measured line, so the functionals' agreement on their size shows little, and it's their changes between members that test them. The runs have a frozen core, and on our test molecules r²SCAN's 2p shifts of Al, Si, P and S were on average 6 to 7% larger than all-electron PySCF's, by up to 0.6 eV, and some metals' were off by as large a share or more. A small shift whose initial- and final-state parts nearly cancel can be off by a larger one. A member with unlike atoms of an element gives the sort that its note names. Unless the quantity names an element, that atom can be of another element from one member to the next, as the one that binds comes first. Outside metals each face has its own zero, its vacuum level, so a change of binding energy between faces includes that of their potentials, and spectra wouldn't show it as it stands. Members can differ in their site and coverage, and their own records have the known errors."], "members": [{"member": "HF", "note": "3d5/2 of surface Mo bonded to H and 10 Mo, and to F of the species; its sort is unchecked against measurements", "r²SCAN": 0.04, "RPBE": 0.01, "PBEsol": 0.01}, {"member": "HCl", "note": "3d5/2 of surface Mo bonded to 10 Mo, and to Cl of the species", "r²SCAN": -0.15, "RPBE": -0.17, "PBEsol": -0.16}, {"member": "HBr", "note": "3d5/2 of surface Mo bonded to 10 Mo, and to Br of the species", "r²SCAN": -0.17, "RPBE": -0.19, "PBEsol": -0.18}, {"member": "HI", "note": "3d5/2 of surface Mo bonded to 10 Mo, and to I of the species; its sort is unchecked against measurements", "r²SCAN": -0.22, "RPBE": -0.23, "PBEsol": -0.23}], "agreement": {"margin": 0.1, "all methods": {"on_each_member's_sign": {"agree": 3, "disagree": 0, "too_close_to_tell": 1}, "on_each_pair's_order": {"agree": 3, "disagree": 0, "too_close_to_tell": 3}}, "RPBE against r²SCAN": {"on_each_member's_sign": {"agree": 3, "disagree": 0, "too_close_to_tell": 1}, "on_each_pair's_order": {"agree": 3, "disagree": 0, "too_close_to_tell": 3}, "mean_difference": -0.02, "mean_absolute_difference_as_percent_of_the_mean_size": 13.8, "mean_absolute_difference_in_changes_between_members_as_percent_of_their_mean_size": 7.5}, "PBEsol against r²SCAN": {"on_each_member's_sign": {"agree": 3, "disagree": 0, "too_close_to_tell": 1}, "on_each_pair's_order": {"agree": 3, "disagree": 0, "too_close_to_tell": 3}, "mean_difference": -0.015, "mean_absolute_difference_as_percent_of_the_mean_size": 10.3, "mean_absolute_difference_in_changes_between_members_as_percent_of_their_mean_size": 7.5}}}]}